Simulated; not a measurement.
{"material": "amorphous Ti₆₂Ta₂₃Sc₁₀Zr₅ oxide", "nominal_atomic_percent": {"O": 67.37, "Sc": 3.26, "Ta": 7.5, "Ti": 20.23, "Zr": 1.63}, "how_its_cells_were_made": "The learned potential PET-MAD-S 1.6 cooled 6 melts of about 99 atoms (starting temperature 2800 to 3400 K) at 61 to 74 K/ps, with its pressure corrected to DFT's, to 45% of their starting temperature, and then to 300 K in a few ps. VASP, in r²SCAN+rVV10 without spin, then relaxed each glass's atoms and volume at 0 K. Springs kept the hot anions from pairing. So fast a quench leaves more disorder than a real glass has, and the composition may really crystallise or unmix.", "cell": "Number 3 of 6. One cell's values scatter about the glass's.", "atoms_in_the_cell": {"O": 66, "Sc": 3, "Ta": 7, "Ti": 20, "Zr": 2}, "structure": {"method": "A learned potential's quench, last relaxed in r²SCAN+rVV10 by our DFT code.", "cubic_cell_side_angstrom": 10.686, "positions_angstrom": {"O": [[9.02, 0.25, 9.87], [10.47, 9.63, 8.52], [3.54, 0.81, 5.73], [1.61, 6.7, 8.91], [3.1, 8.83, 4.38], [2.32, 1.2, 3.45], [8.32, 3.62, 7.68], [4.68, 0.62, 2.28], [4.66, 7.34, 9.13], [0.5, 0.84, 1.02], [1.75, 0.85, 9.06], [0.48, 4.71, 7.31], [6.68, 9.35, 9.19], [2.27, 9.67, 1.87], [5.0, 7.9, 5.96], [5.33, 8.38, 2.62], [8.83, 6.67, 2.05], [8.76, 5.98, 6.04], [7.36, 4.62, 10.63], [7.42, 9.14, 1.59], [9.54, 5.94, 9.03], [5.89, 2.46, 3.98], [5.86, 2.9, 6.69], [4.42, 10.2, 10.44], [8.85, 2.12, 1.33], [1.45, 7.26, 3.08], [0.35, 7.11, 0.58], [9.27, 1.19, 7.4], [2.3, 9.18, 6.82], [0.57, 10.09, 4.58], [2.19, 6.56, 6.02], [4.94, 4.07, 9.21], [9.89, 4.6, 0.73], [8.95, 9.86, 5.94], [0.99, 3.22, 2.17], [6.81, 3.45, 2.06], [8.17, 1.78, 5.14], [10.13, 1.33, 3.5], [5.36, 10.43, 4.51], [4.83, 9.71, 7.57], [10.56, 2.69, 5.51], [4.21, 1.5, 8.31], [3.92, 4.72, 6.35], [3.26, 6.95, 0.91], [6.15, 1.75, 10.29], [7.73, 8.15, 7.31], [6.06, 6.13, 7.22], [4.23, 5.95, 3.74], [4.57, 4.27, 1.2], [10.05, 7.68, 4.2], [10.49, 2.6, 9.63], [1.2, 4.64, 4.47], [10.6, 7.85, 6.7], [6.52, 5.85, 2.19], [6.26, 4.9, 4.69], [2.52, 3.0, 7.16], [10.18, 9.39, 2.11], [3.7, 3.29, 3.3], [6.9, 0.73, 7.74], [7.5, 0.57, 2.75], [3.01, 2.04, 0.58], [2.2, 9.0, 9.64], [1.81, 4.5, 0.01], [7.42, 7.89, 4.3], [9.0, 3.9, 3.28], [0.82, 0.75, 6.8]], "Sc": [[2.54, 0.07, 0.11], [8.82, 10.68, 1.18], [1.27, 8.07, 5.08]], "Ta": [[8.83, 7.82, 5.62], [0.36, 5.64, 10.18], [4.2, 1.47, 3.93], [1.02, 0.04, 2.77], [5.82, 7.97, 7.8], [5.5, 0.32, 9.2], [10.07, 0.79, 5.46]], "Ti": [[1.91, 4.85, 6.13], [9.41, 5.04, 7.46], [4.0, 9.56, 5.81], [10.44, 2.68, 0.77], [4.44, 3.38, 7.65], [7.16, 7.54, 2.53], [8.13, 4.85, 1.59], [7.55, 2.24, 6.84], [2.5, 1.24, 7.35], [3.04, 7.44, 9.93], [10.49, 7.62, 2.32], [1.11, 8.48, 8.02], [2.79, 3.54, 1.35], [5.96, 10.13, 2.77], [0.04, 3.39, 3.85], [10.57, 0.98, 8.8], [5.14, 5.92, 5.64], [5.36, 4.34, 3.15], [7.78, 2.29, 3.28], [5.88, 3.57, 0.02]], "Zr": [[8.37, 9.99, 8.1], [3.46, 7.52, 2.79]]}}, "density": {"method": "The volume that VASP's r²SCAN+rVV10 gave after the learned potential's quench.", "known_error": "It was 4% from the measured density (root mean square) in 45 oxide glasses and dense films.", "g_per_cm3": 4.9}, "thermal_conductivity": {"method": "Calculated by the harmonic theory of Allen and Feldman, in r²SCAN+rVV10 without spin, by our plane-wave PAW DFT code. That relaxed the cell's atoms again at its volume, to 0.003 eV/Å, and found its force constants by perturbation theory, at 500 eV and Γ. They were interpolated to 4×4×4 wavevectors, with the long-ranged forces of the Born charges. A mode's diffusivity sums its couplings to the others by the heat flux, and we gave that sum's delta function a Gaussian's standard deviation of 1.2 meV, which is four spacings of the lower half of the modes. The modes have Bose–Einstein statistics, and the structure is frozen at every temperature. Anharmonicity, the long free paths of sound waves, any electrons' heat and a film's interfaces are left out.", "known_error": "It usually reads low, and it failed its check on films. For about 55 bulk oxide glasses at room temperature, it gave a median 0.8 of the measured value, and 0.65 to 1.1 for eight in ten. About a quarter of those were measured as diffusivities, which we multiplied by our own heat capacities. For 19 oxide and nitride films the median was 0.8 too, but that range was 0.5 to 1.6, and it predicted the changes between one laboratory's films no better than assuming none. In–Zn and In–Ga–Zn oxides read 0.45 to 0.75, and no oxide of Hf or Zr could be checked. Other temperatures are nearly unchecked, and the cold values can be much lower still, as Si₃N₄'s was at 100 K.", "at_300_k_w_per_m_k": 0.903, "along_x_y_and_z_at_300_k_w_per_m_k": [0.99, 0.884, 0.836], "by_temperature_w_per_m_k": {"100 K": 0.409, "150 K": 0.593, "200 K": 0.729, "250 K": 0.83, "300 K": 0.903, "400 K": 0.998, "500 K": 1.05, "600 K": 1.09}}, "dielectric_response": {"method": "Perturbation theory in r²SCAN+rVV10 by our DFT code, on a shifted 2×2×2 mesh, with the ions' part from the harmonic modes at Γ. One soft mode can dominate that part in a cell.", "known_error": "These weren't themselves checked against measurements. In 356 oxide cells both constants were a median 2% above those of a method in VASP, whose static constant erred by about 25% against measured oxides. That one was 1.6 to 1.8 times too high for five of nine films with much La or Zr, and only 0.4 to 0.6 of the four highest measured constants, those of Nb₂O₅, SrTa₂O₆, LaLuO₃ and a bismuth borate.", "electronic_dielectric_constant": 4.83, "static_dielectric_constant": 21.2, "mean_born_charges_e": {"O": -2.53, "Sc": 4.02, "Ta": 6.28, "Ti": 5.0, "Zr": 5.45}}, "run_times": ["r²SCAN+rVV10 relaxation, perturbation theory with a field and Allen–Feldman sums in our DFT code (98 atoms): 346 s on 16 vCPUs (AMD EPYC)."]}